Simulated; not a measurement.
{"formula": "CoIr3Ga4", "space_group": "I4/mmm", "property": "magnetocrystalline anisotropy and orbital moments", "method": {"name": "r²SCAN with spin–orbit coupling, in the projected form, by second variation, summed by tetrahedra", "program": "dft", "known_error": "On 20 ferromagnetic metals in our tests, given their measured structures and orders, it had the measured easy direction for 16 and the anisotropy constant within a factor of two for 10, but another order can reverse its sign. r²SCAN has no unique form for spins that can tilt. On 60 random magnets with small cells, in the DFT code but with smearing, older PAW data and coarser k-meshes, the spin–orbit part in its multicollinear form, which we trust less, differed from the projected form's by a median of 21%, and had the other sign for 6. In the projected form, second variation came within 10% of self-consistent runs for 56 of the 58 of those that had both."}, "notes": ["In the calculated order, spins are opposed in all of the Co–Co pairs at 4.21 Å and in none at 5.95 Å. The real crystal's pattern can be another.", "With so heavy an element, second variation can be a third off a self-consistent result.", "The anisotropy is for 0 K, and includes the dipolar energy. We haven't tested the orbital moments against measurements.", "An element's sites are numbered as they come in the structure.", "The remaining notes are on the crystal's structure and ground state.", "r²SCAN puts the magnetic metals Cr, Fe and Co too low in energy beside many of their compounds, so one that has been made can seem unstable, most of all where that element is among its competing phases.", "r²SCAN can give a metal moments that are too large, or that the real one lacks, and can choose the wrong order."], "values": {"anisotropy_constant_MJ_per_m3": 2.0, "anisotropy_energy_meV_per_magnetic_atom": 1.3, "easy_axis": "c", "hard_axis": "[1 −1 0]", "direction_is_clear_of_the_k_point_error": true, "orbital_moments_μB": {"spins along c": {"Co": 0.046, "Ir1": 0.002, "Ir2": -0.008}, "spins along [110]": {"Co": 0.02, "Ir1": 0.001, "Ir2": 0.011}}}, "structure": {"cell": {"a": 4.208, "c": 12.173}, "sites": [["Co", "2a", 0, 0, 0], ["Ir", "2b", 0, 0, 0.5], ["Ir", "4e", 0, 0, 0.2478], ["Ga", "8g", 0, 0.5, 0.1214]], "relaxed_in": "r²SCAN", "starting_structure": "a calculated one from the Alexandria database"}, "ground_state": {"method": "r²SCAN", "program": "dft", "energy_above_hull_meV_per_atom": 35, "magnetic_order": "antiferromagnetic"}, "notes_on_the_results": {"notes": ["Spin–orbit coupling is added to the collinear state by second variation. In r²SCAN the spin moments within atomic spheres are Co ±1.36, Ir1 ±0.05 μB.", "The easiest direction is c. Spins along [110] cost 1.34 meV per magnetic atom more, and along [1 −1 0], the hardest, 1.66. The barrier between the first two is K = 2.00 MJ/m³, to within about 0.07 from the k-points and how they are summed. The order has less symmetry than the crystal, and this is for the domain whose spins are reversed by the shortest step along [1 −1 1] and kept by that along [111].", "In meV per magnetic atom, the energy along [110] less that along c is made of +1.29 from spin–orbit coupling in second variation with smearing, +0.05 from removing the smearing and +0.00 from the dipolar fields between the atoms (without a sample's shape). Half the change in each element's spin–orbit energy is Co +0.36, Ir +0.81, Ga +0.02. That splits what two elements cause together equally between them, and would add up to the first part if second order were exact.", "Orbital moments are means over a site's atoms, projected on orthogonalised (Löwdin) atomic orbitals, in second variation, and positive where parallel to the atom's spin.", "The dipolar part is summed over the spin density of the run without spin–orbit coupling. It leaves out each atom's field on itself, taking an atom to be all the points that lie nearest to it.", "In its projected form, r²SCAN sees the spin density only along the direction that is being tested, so a tilt of the spins away from that direction has no exchange field.", "The finest k-mesh has 2,400 points. The directions' energies are summed on it by tetrahedra, which have no smearing but converge more slowly with the k-mesh. The density, the spin and orbital moments and the elements' shares have a Gaussian smearing of 0.1 eV. The PAW data and the cutoff, of 627 eV, are the defaults of the DFT code."]}, "run_times": {"this_property": ["r²SCAN single point (16 atoms, 300 k-points, spin-polarised): 27 s on 8 vCPUs (Intel Xeon).", "NumPy and SciPy, dipolar sum over the spin density: 5 s on 8 vCPUs (Intel Xeon).", "r²SCAN single point with force-theorem magnetic anisotropy, continued from the converged state (16 atoms, 300 k-points, 2,400-point k-mesh for the non-self-consistent bands, spin-polarised): 8.3 min on 8 vCPUs (Intel Xeon).", "Together these used 71 vCPU-minutes."]}}